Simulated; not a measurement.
{"formula": "FeAuAl2", "space_group": "P4/mmm", "property": "Bader charges", "method": {"name": "r²SCAN, with Bader's analysis of the density", "program": "our DFT code", "known_error": "In our tests on over 100 crystals, our DFT code's and VASP's mean charges of an element differed by 0.01 e in the median, and by about 0.3 e at most, in perchlorates, where our DFT code's match a calculation with all the electrons."}, "notes": ["A Bader charge is not an oxidation state: in a salt it's usually smaller, and in an alloy it also counts how the atoms share the space.", "Our own script averages the atoms' charges, and gives any maximum of the density on a bond between two like atoms of a non-metal or metalloid to those atoms.", "Electrons between the atoms, as in an electride, count as an atom's unless the density has a maximum there.", "The values leave out spin–orbit coupling.", "The remaining notes are on the crystal's structure and ground state.", "r²SCAN puts the magnetic metals Cr, Fe and Co too low in energy beside many of their compounds, so one that has been made can seem unstable, most of all where that element is among its competing phases.", "r²SCAN can give a metal moments that are too large, or that the real one lacks, and can choose the wrong order."], "structure": {"cell": {"a": 3.022, "c": 6.088}, "sites": [["Fe", "1a", 0, 0, 0], ["Au", "1b", 0, 0, 0.5], ["Al", "2h", 0.5, 0.5, 0.2173]], "relaxed_in": "r²SCAN", "starting_structure": "a calculated one from the Alexandria database"}, "values": {"mean_charges_e": {"Fe": -1.81, "Au": -1.67, "Al": 1.74}, "mean_basin_volumes_Å3": {"Fe": 18.7, "Au": 23.6, "Al": 6.6}}, "ground_state": {"method": "r²SCAN", "program": "our DFT code", "energy_above_hull_meV_per_atom": 76, "magnetic_order": "antiferromagnetic"}, "run_times": {"this_property": ["Our DFT code, r²SCAN single point with Bader charges (8 atoms, 768 k-points, spin-polarised): 48 s on 4 vCPUs (AMD EPYC)."]}}